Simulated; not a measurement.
{"film": "amorphous In–Ga–Zn oxide (In:Ga:Zn = 2:1:2)", "defect": "an oxygen vacancy", "method": "Plane-wave PAW DFT in VASP 6.6.1, with the potentials In_d, Ga_d_GW, Zn, O and H, at 450 eV, in a periodic amorphous cell of about 72 metal atoms, made self-consistent at the one k-point (¼, ¼, ¼). Each run begins with a rough one in PBEsol, which in a charged cell gives a BRMIX warning, as it starts from neutral atoms. Every run is a single point at a structure that r²SCAN relaxed in our DFT code, in a cell that a learned potential had quenched. A defect's structure is a minimum from a search about one site. It needn't be the lowest there, nor its charge the stable one. The cell has one defect for about 100 O, and a uniform background cancels any charge. Its O are matched to the perfect film's by the least movement, which also names any vacant site, and a distance from the defect is from the nearest of that site and its H. The O K edge is the absorption of X-rays by one O's 1s electron, in the dipole approximation, as the mean of three polarisations. The cell is made self-consistent, without spin, with a whole 1s electron or half of one taken from that O and from the cell, in the meta-GGA r²SCAN or LAK. With that density held, the empty levels are found at four special k-points. A line's energy is its level, plus the cost in total energy of the whole hole in the same functional, plus one constant for each method, which puts crystalline ZnO's highest peak at 537.6 eV, the median of seven published spectra, which span 1.1 eV. Lines are Gaussians, 1 eV wide at half height, and there are no vibrations or excitations of a second electron. Everything is for 528 to 548 eV. The edge is where the cross-section first reaches 0.25 Mb, the mean energy is weighted by it, and a peak is a maximum that stands out by 3% of the highest. An initial-state shift is the depth of r²SCAN's 1s level with no hole, less the mean in the perfect cell. For that, the levels of the half of the atoms that lie furthest from the defect are aligned with the perfect cell's. The O is the hydroxyl's, or at a vacancy the one within 4 Å whose level the vacancy changes most, up or down. It's compared with the O at the same site of the perfect film. A film's spectrum would be the mean over all its O. The initial-state shifts aren't corrected for the charged defect's periodic images or background. In, Ga and Zn count as bonded to O within 2.65, 2.35 and 2.5 Å, and to H within 2.45, 2.2 and 2.25, and H to O within 1.3.", "film's_making": "The film is modelled by 7 cubic, periodic and stoichiometric cells of 161 atoms, with no surface and no hydrogen of their own. A learned potential cooled each from a melt, at 10 K/ps from 1,900 to 700 K, at no pressure. 1 more of this film's cells was dropped for beginning to crystallise. r²SCAN relaxed the cells to zero pressure, though a cube keeps a shear stress of about 1 GPa, and aged them: it put a vacancy (neutral, and +2) or a proton at each O, or a hydride beside each metal atom, relaxed, undid that and relaxed again, and kept any form that was over 0.04 eV lower with no O–O or metal–metal bond. A wider search can still find lower ones. A sputtered or ALD film isn't made so, and its structure may differ.", "known_errors": "At three sites in r²SCAN with a whole hole, a 3×3×3 mesh in place of the four k-points changed the cross-section by 1% on average, and moved the edge and peaks by at most 0.1 eV, though a faint peak can come or go. No larger cell was tried, and no second code has repeated a spectrum.", "lab_check": "Six measured peaks of crystalline β-Ga₂O₃, In₂O₃ and Mg(OH)₂ were compared with our nearest ones. On the scale that we had fixed beforehand, from the highest peaks of ZnO and MgO, r²SCAN's with a whole hole were 1.0 eV off on average, or 30% of the peaks' spacing, which misses our bar of 15%. That matched different peaks of MgO, so after seeing the spectra we set the scale here on ZnO alone. On it the miss is 0.5 eV (15%) with a whole hole in either functional, which is no fresh test. Half a hole does as well on the oxides, but gives no separate first peak in the hydroxide. The heights weren't checked, and we found no measured spectrum of a film like these or of a defect.", "series": "O K edges: oxygen vacancies in amorphous In–Ga–Zn oxide (In:Ga:Zn = 2:1:2)", "cell": {"name": "cell 2, site 97, from a later search", "atoms_with_no_defect": "In28 Ga14 Zn28 O91", "side_Å": 12.71, "film's_density_g/cm³": 6.03}, "charge": "+2", "metals_about_the_vacant_site_in_the_perfect_film": "In2Zn", "atoms_within_4_Å_of_the_defect_or_described_below,_by_their_numbers_in_this_cell,_xyz_in_Å": "the vacant site: 0.00 0.00 0.00; In 1: 0.06 1.20 -1.19; O 80: 0.31 -0.70 -1.74; In 6: 1.09 -2.10 -0.20; O 97: 1.31 2.01 0.41; O 83: 2.12 -0.83 1.13; O 96: -2.02 1.56 -0.77; O 81: -2.39 -0.98 0.98; Zn 53: -2.42 0.95 1.05; Ga 32: 2.69 0.95 1.13; O 110: -0.52 -2.99 1.28; O 70: -1.30 1.83 2.47; Zn 51: 0.22 2.92 1.88; Ga 39: -1.76 -1.98 2.36; O 134: -0.09 3.13 -1.75; Zn 62: 2.06 -0.52 -2.93; O 133: 0.04 -3.40 -1.52; O 94: 2.81 -1.86 -1.60; O 73: 1.67 0.96 3.20; Zn 58: -0.14 0.74 3.72; O 152: 2.44 1.39 -2.68; O 130: -0.73 -1.20 3.69", "O": "atom 97", "is": "the most changed O within 4 Å", "neighbours_(and_how_many_O_each_metal_has)": "Ga at 1.88 Å (5 O), Zn at 2.04 Å (4 O), In at 2.18 Å (4 O), In at 2.25 Å (6 O)", "from_the_defect_Å": 2.43, "in_the_perfect_film": "Ga at 1.80 Å (5 O), Zn at 1.94 Å (4 O), In at 2.08 Å (6 O)", "moved_from_there_Å": 0.67, "initial-state_shift_in_r²SCAN_eV": 0.7, "of_which_the_change_from_the_perfect_film_eV": 1.2, "absorption_in_the_perfect_film": {"cross-section_in_Mb_at_every_0.5_eV_from_528_eV": {"r²SCAN, whole hole": "0.00 0.00 0.00 0.00 0.00 0.02 0.05 0.11 0.18 0.26 0.39 0.65 0.99 1.18 1.03 0.85 0.75 0.73 0.79 0.85 0.88 0.82 0.70 0.59 0.52 0.51 0.54 0.51 0.45 0.42 0.37 0.32 0.32 0.33 0.32 0.30 0.28 0.29 0.32 0.31 0.30", "r²SCAN, half a hole": "0.00 0.00 0.00 0.01 0.02 0.05 0.10 0.15 0.18 0.21 0.30 0.48 0.77 1.02 1.09 0.96 0.85 0.89 0.94 1.00 1.06 1.04 0.90 0.75 0.71 0.74 0.73 0.65 0.59 0.52 0.45 0.43 0.43 0.41 0.37 0.33 0.33 0.36 0.35 0.33 0.34", "LAK, whole hole": "0.00 0.00 0.00 0.00 0.00 0.02 0.06 0.12 0.18 0.26 0.38 0.65 1.00 1.16 1.01 0.83 0.74 0.72 0.78 0.84 0.86 0.78 0.67 0.56 0.49 0.48 0.50 0.49 0.44 0.41 0.36 0.32 0.31 0.32 0.31 0.29 0.27 0.28 0.31 0.30 0.30"}, "peaks_in_eV_(and_Mb)": {"r²SCAN, whole hole": "534.5 (1.18), 537.9 (0.88)", "r²SCAN, half a hole": "534.9 (1.09), 538.2 (1.06), 540.7 (0.75)", "LAK, whole hole": "534.5 (1.16), 537.9 (0.86)"}, "edge_eV": {"r²SCAN, whole hole": 532.43, "r²SCAN, half a hole": 532.76, "LAK, whole hole": 532.45}, "mean_energy_eV": {"r²SCAN, whole hole": 538.55, "r²SCAN, half a hole": 538.91, "LAK, whole hole": 538.51}}, "absorption_with_the_defect": {"cross-section_in_Mb_at_every_0.5_eV_from_528_eV": {"r²SCAN, whole hole": "0.00 0.00 0.00 0.00 0.00 0.00 0.01 0.05 0.18 0.37 0.53 0.81 1.05 1.13 1.05 0.75 0.68 0.84 0.99 1.08 1.01 0.83 0.72 0.60 0.47 0.42 0.42 0.41 0.39 0.39 0.38 0.35 0.31 0.27 0.24 0.26 0.27 0.27 0.26 0.28 0.29", "r²SCAN, half a hole": "0.00 0.00 0.00 0.00 0.00 0.01 0.04 0.11 0.24 0.35 0.48 0.74 1.04 1.18 0.98 0.72 0.72 0.87 1.14 1.37 1.28 1.12 0.99 0.79 0.65 0.60 0.57 0.54 0.53 0.53 0.49 0.42 0.36 0.32 0.32 0.32 0.31 0.30 0.31 0.31 0.29", "LAK, whole hole": "0.00 0.00 0.00 0.00 0.00 0.00 0.02 0.07 0.20 0.37 0.53 0.82 1.07 1.15 1.00 0.69 0.66 0.84 0.98 1.04 0.95 0.77 0.67 0.56 0.45 0.41 0.40 0.39 0.37 0.37 0.38 0.35 0.30 0.26 0.24 0.25 0.27 0.27 0.26 0.27 0.28"}, "peaks_in_eV_(and_Mb)": {"r²SCAN, whole hole": "534.6 (1.13), 537.6 (1.08)", "r²SCAN, half a hole": "534.4 (1.18), 537.6 (1.38)", "LAK, whole hole": "534.5 (1.15), 537.5 (1.04)"}, "edge_eV": {"r²SCAN, whole hole": 532.19, "r²SCAN, half a hole": 532.04, "LAK, whole hole": 532.13}, "mean_energy_eV": {"r²SCAN, whole hole": 538.27, "r²SCAN, half a hole": 538.56, "LAK, whole hole": 538.23}}, "change_from_the_perfect_film_eV": {"edge": {"r²SCAN, whole hole": -0.24, "r²SCAN, half a hole": -0.72, "LAK, whole hole": -0.32}, "mean energy": {"r²SCAN, whole hole": -0.28, "r²SCAN, half a hole": -0.34, "LAK, whole hole": -0.28}}, "run_times": ["r²SCAN ground state, with core levels and field gradients, in VASP, 2 runs (160 to 161 atoms): 639 to 662 s each on 16 vCPUs (AMD EPYC, Intel Xeon).", "r²SCAN single point with a core hole, and its absorption at that density, in VASP, 2 runs (160 to 161 atoms): 1,365 to 1,885 s each on 16 vCPUs (AMD EPYC).", "r²SCAN single point with half a core hole, and its absorption at that density, in VASP, 2 runs (160 to 161 atoms): 1,398 to 2,434 s each on 16 vCPUs (AMD EPYC, Intel Xeon).", "LAK single point with a core hole, and its absorption at that density, in VASP, 2 runs (160 to 161 atoms): 2,082 to 2,458 s each on 16 vCPUs (AMD EPYC).", "LAK ground state, with core levels and field gradients, in VASP, 2 runs (160 to 161 atoms): 600 to 633 s each on 16 vCPUs (AMD EPYC, Intel Xeon)."]}